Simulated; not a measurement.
{"formula": "Rb2PdI2Cl2", "space_group": "Pmm2", "property": "orbital make-up of the electronic states", "method": {"name": "r²SCAN+rVV10, with Löwdin's projections of the states", "program": "our DFT code", "known_error": "In our tests on 61 crystals, our DFT code and VASP agreed within 0.05 eV on a centre and 1 point on a share nine times in ten, but another choice of orbitals often changes a share by 10 to 60% of itself, and typically moves a centre by 0.1 eV, or by 0.3 for an early metal's d and 0.7 for a metal's p."}, "notes": ["Our DFT code projects the states on free atoms' orbitals, made orthogonal by Löwdin's method, and our own script averages over energy, so counts and shares are approximate.", "A shell's centre is the mean energy of the middle 80% of its filled states, over all its element's atoms, and its marks are the means around their 10% and 90% points. Its count includes its share of the bonds, so a formally empty shell has one too.", "Energies are from the valence-band top, and states are counted down to −12 eV, or −17 for Rb 4p, I 5p and Cl 3p. A shell may have gaps between its marks, so its centre is a mean and needn't be a level. Weight in a distant band can pull a mark far out, and the centre too.", "The shares of the highest filled and the lowest empty state are means over any states that are degenerate with them. Those within 0.3 eV can differ, since a flatter band nearby can outweigh that state.", "The rest of the states lies in shells that aren't named, such as most elements' outer s, or in no orbital, as between the atoms. Most metals' empty p shells aren't projected on, so their neighbours' counts and shares take in part of that weight.", "These states are calculated without spin–orbit coupling, which would split I 5p and Rb 4p.", "The remaining notes are on the crystal's structure and ground state.", "In our tests on compounds of Rh, Ir, Pd, Pt or Au with oxygen or a halogen, the gap in r²SCAN+rVV10 was typically 30 to 50% narrower than HSE06's, which may itself be too wide."], "structure": {"cell": {"a": 4.457, "b": 7.651, "c": 7.627}, "sites": [["Rb", "1a", 0, 0, 0], ["Rb", "1b", 0, 0.5, 0.3987], ["Pd", "1c", 0.5, 0, 0.4517], ["I", "2h", 0.5, 0.2394, 0.6916], ["Cl", "2h", 0.5, 0.2198, 0.2311]], "relaxed_in": "r²SCAN+rVV10", "starting_structure": "a calculated one from the Open Quantum Materials Database"}, "values": {"filled_shells": {"Rb 4p": {"electrons_per_atom": 6.0, "centre_eV": -9.91, "lower_mark_eV": -10.0, "upper_mark_eV": -9.8}, "Pd 4d": {"electrons_per_atom": 9.0, "centre_eV": -1.74, "lower_mark_eV": -4.1, "upper_mark_eV": -0.4}, "I 5p": {"electrons_per_atom": 5.4, "centre_eV": -1.58, "lower_mark_eV": -3.3, "upper_mark_eV": -0.3}, "Cl 3p": {"electrons_per_atom": 5.6, "centre_eV": -2.68, "lower_mark_eV": -4.2, "upper_mark_eV": -1.2}}, "shares_within_0.3_eV_of_the_valence_band_top_percent": {"I 5p": 64, "Pd 4d": 28, "Cl 3p": 7, "the rest": 1}, "shares_within_0.3_eV_of_the_conduction_band_bottom_percent": {"Pd 4d": 41, "I 5p": 32, "Cl 3p": 19, "the rest": 7}, "shares_of_the_highest_filled_state_percent": {"I 5p": 69, "Pd 4d": 27, "Cl 3p": 3, "the rest": 1}, "shares_of_the_lowest_empty_state_percent": {"Pd 4d": 43, "I 5p": 30, "Cl 3p": 18, "the rest": 9}}, "ground_state": {"method": "r²SCAN+rVV10", "program": "our DFT code", "energy_above_hull_meV_per_atom": 53, "magnetic_order": "none"}, "notes_on_the_results": {"notes": ["The highest energy at which Rb 4p holds most of the states is −9.76 eV, and the next band begins 5.35 eV above that."]}, "run_times": {"this_property": ["Our DFT code, r²SCAN+rVV10 single point with density of states (7 atoms, 96 k-points, 832-point k-mesh for the density of states): 52 s on 16 vCPUs (Intel Xeon)."]}}